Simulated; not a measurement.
{"molecule": "MnCp", "what": "The cross section and rate for the ionisation of (cyclopentadienyl)manganese by electrons, with its polarisability, in the gas", "formula": "C5H5Mn", "ligands": {"Cp": "cyclopentadienyl"}, "about": "Each species is calculated as one molecule in vacuum, in its lowest form found. Molecules are chosen to fill series, and some have never been made.", "series": ["The ions of MCp, in the gas", "The ions of MnX, in the gas"], "method": {"structure": "The lowest form found of the neutral, a septet, from starts that the learned potential OrbMol-v2 proposed. It was relaxed in ωB97X-D3(BJ), in PySCF.", "cross_section": "The binary-encounter-Bethe (BEB) model of Kim and Rudd (Phys. Rev. A 50, 3954), a formula with no fitted constant, on the binding and kinetic energies of Hartree–Fock orbitals from PySCF 2.15.1. Those are in def2-TZVP. The level with the largest share (99%) of the orbital that ωB97X-D3(BJ)'s ion lacks is moved to ωB97M-V's vertical ionisation energy, as is any that lies above that, and the others keep Hartree–Fock's energies, which are often too deep. The rates depend strongly on those levels, so they're rougher than the peak. It's the total over all the ions that a collision gives, but leaves out excitation followed by autoionisation. Orbitals of like energies are listed together. Atoms beyond Ne have that basis uncontracted, and SBKJC core potentials, after Huo and Kim (Chem. Phys. Lett. 319, 576). Ionisation from those cores is left out.", "on_G₀W₀'s_levels": "The same sum, on ωB97X-D3(BJ)'s orbitals in that basis, with their binding energies from PySCF's G₀W₀ (density-fitted, by analytic continuation), and with no level moved. Each estimates a band of the photoelectron spectrum, without spin–orbit coupling, though beyond about 20 eV a real band often breaks up into satellites. Levels that DFT puts deeper than 40 eV only keep DFT's energies, and are marked so. A level's make-up is Löwdin's, in the free atoms' orbitals. Each spin has levels of its own, which only roughly stand for the ion's multiplets.", "dipole_and_polarisability": "ωB97M-V without its VV10 term, in PySCF, with all electrons in x2c-TZVPPall and diffuse functions. The polarisability is the electronic part alone, from the dipole in small static fields."}, "checks_against_measurements": ["On 1 measured peak cross section of a transition metal's compound, BEB on Hartree–Fock's levels is off by 0.30 Å² (2.0%), but that is too few to judge. BEB on G₀W₀'s levels is off by 9.7%.", "The rates, and the cross sections away from the peak, aren't checked.", "On 23 measured first photoelectron bands of transition metals' compounds (mostly closed shells), G₀W₀ is off by a mean of 0.25 eV (2.6%) and at most 0.7 eV, which passes the limit of 5% that was set beforehand. Their deeper levels aren't checked.", "On 16 measured polarisabilities (of hydrides, halides, three metallocenes and OsO4), ωB97M-V is off by a mean of 0.31 Å³ (3.6%), which passes the limit of 6% that was set beforehand, as do its trends. It had no case like this one, so this counts as unchecked."], "vertical_ionisation_energy_eV": {"ωB97M-V": 6.79, "PBE0-D3(BJ)": 6.9, "r²SCAN-D4": 7.05, "B2GP-PLYP-D3(BJ)": 6.9, "CCSD(T)": 7.03}, "Hartree–Fock_orbitals_[binding_eV,kinetic_eV,electrons]": [[7.0, 12.6, 1, "moved to the ionisation energy"], [8.5, 33.5, 2], [8.9, 29.5, 2], [14.3, 37.2, 4], [14.7, 24.6, 1], [14.8, 39.7, 1], [14.9, 44.3, 2], [15.0, 34.5, 2], [16.8, 170.3, 2], [17.0, 155.7, 3], [19.3, 26.0, 1], [19.4, 32.7, 1], [20.2, 36.4, 4], [26.2, 41.4, 4], [31.9, 38.0, 2], [60.2, 92.1, 3], [74.8, 94.7, 3], [99.2, 50.3, 1], [111.4, 51.2, 1], [305.6, 435.9, 10]], "BEB_cross_section_Å²": {"8 eV": 0.348, "10 eV": 1.37, "12 eV": 2.53, "15 eV": 3.97, "20 eV": 6.74, "30 eV": 10.7, "50 eV": 13.9, "70 eV": 14.4, "100 eV": 13.9, "200 eV": 11.1, "500 eV": 6.63, "1000 eV": 4.07}, "its_peak": {"eV": 70, "Å²": 14.4}, "BEB_rate_coefficient_for_Maxwellian_electrons_m³_per_s": {"kT = 2 eV": {"value": 1.4e-15, "with_the_methods'_highest_and_lowest_ionisation_energies": [1.3e-15, 1.4e-15]}, "kT = 3 eV": {"value": 7e-15, "with_the_methods'_highest_and_lowest_ionisation_energies": [6.5e-15, 7e-15]}, "kT = 5 eV": {"value": 3.1e-14, "with_the_methods'_highest_and_lowest_ionisation_energies": [2.9e-14, 3.1e-14]}, "kT = 10 eV": {"value": 1.2e-13, "with_the_methods'_highest_and_lowest_ionisation_energies": [1.2e-13, 1.2e-13]}}, "on_G₀W₀'s_levels": {"G₀W₀_levels_[binding_eV,kinetic_eV,electrons,make-up]": [[7.0, 14.5, 1, "86% Mn 4s"], [8.5, 48.2, 2, "89% C 2p"], [8.9, 34.7, 2, "91% C 2p"], [12.1, 160.8, 1, "90% Mn 3d"], [12.4, 139.2, 2, "75% Mn 3d, 20% C 2p"], [12.5, 164.7, 2, "93% Mn 3d"], [13.2, 37.3, 2, "79% C 2p"], [13.2, 43.8, 2, "73% C 2p"], [13.4, 25.6, 1, "91% C 2p"], [13.8, 34.9, 3, "74% C 2p"], [14.0, 52.0, 2, "60% C 2p, 23% H 1s"], [17.6, 27.1, 2, "56% C 2p, 30% H 1s"], [18.1, 36.7, 4, "48% C 2p, 25% C 2s"], [22.5, 42.1, 4, "55% C 2s, 30% C 2p"], [27.0, 38.7, 2, "64% C 2s, 25% C 2p"], [55.4, 92.1, 3, "100% Mn 3p", "DFT's"], [62.0, 94.2, 3, "100% Mn 3p", "DFT's"], [88.3, 50.2, 1, "99% Mn 3s", "DFT's"], [94.4, 51.0, 1, "99% Mn 3s", "DFT's"], [279.7, 435.4, 10, "99% C 1s", "DFT's"]], "BEB_cross_section_Å²": {"8 eV": 0.238, "10 eV": 1.12, "12 eV": 2.14, "15 eV": 3.94, "20 eV": 7.16, "30 eV": 11.7, "50 eV": 15.2, "70 eV": 15.9, "100 eV": 15.4, "200 eV": 12.4, "500 eV": 7.45, "1000 eV": 4.57}, "its_peak": {"eV": 72, "Å²": 15.9}, "BEB_rate_coefficient_for_Maxwellian_electrons_m³_per_s": {"kT = 2 eV": 1.2e-15, "kT = 3 eV": 6.5e-15, "kT = 5 eV": 3e-14, "kT = 10 eV": 1.3e-13}, "agreement": "Its first level, at 7.03 eV, is 4% above ωB97M-V's vertical ionisation energy. Its peak is 10% above that on Hartree–Fock's levels, and its rate at kT = 3 eV is 8% below theirs."}, "in_ωB97M-V": {"dipole_moment_D": 0.23, "mean_polarisability_Å³": 14.3}, "atoms_in_ωB97X-D3(BJ)_Å": "Mn 0.000 0.000 0.000; C 0.713 -2.058 0.978; C 1.106 -2.081 -0.384; C 2.062 -1.053 -0.581; C 2.260 -0.395 0.659; C 1.426 -1.017 1.623; H 0.002 -2.725 1.445; H 0.748 -2.768 -1.137; H 2.561 -0.818 -1.511; H 2.937 0.428 0.841; H 1.355 -0.750 2.668", "run_times": ["ωB97X-D3(BJ) relaxations of a neutral species, with its vibrations, and its single points in four functionals and with spin–orbit coupling, and its ions at that structure, its Hartree–Fock orbitals and its dipole in small fields, in PySCF (11 atoms): 854 s on 8 vCPUs (AMD EPYC).", "ωB97X-D3(BJ) single points of a neutral and its cation, with the neutral's Hartree–Fock orbitals and G0W0 levels, in PySCF (11 atoms): 166 s on 4 vCPUs (AMD EPYC)."]}